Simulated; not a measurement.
{"formula": "In2WO6", "space_group": "P4_2/mnm", "property": "phonon spectrum", "method": {"name": "harmonic phonons by finite displacements in r²SCAN", "program": "The DFT code for the forces and phonopy 4.13 for the interpolation, with our own scripts for the force constants and sums", "known_error": "In our tests of r²SCAN on insulators without moments, the highest optical frequency at Γ, without any longitudinal shift, was typically 1.3% from the measured one (91 crystals) and the entropy at 298 K 1.2% (62), with nine in ten within about 6 and 4%, but one soft polar mode was 30% too low."}, "notes": ["The force constants are from frozen waves at 6 distinct wavevectors, on a superlattice that is at least 9 Å across.", "The LO–TO splitting is from Born charges and ε∞ found by perturbation theory with r²SCAN.", "On a superlattice under 10 Å across the displacements may be off by 5% or more, since it has few of the long waves on which they rest.", "The sums over the modes are given whether or not the crystal survives to each temperature, and leave out anharmonicity and thermal expansion.", "An instability between the calculated wavevectors could be missed, as could a weak one to a uniform strain.", "The Debye temperature is that of a Debye spectrum with the same mean frequency, and can lie far from the usual one, which rests on the sound waves.", "The dispersion's lines are in the reciprocal axes of the conventional cell, and run from Γ up to the wave that doubles the primitive cell. A point with * is interpolated, which is least sure for the lowest branches, and can make a real mode imaginary. At ζ = 0 the longitudinal modes have their shift for that direction. On a superlattice under 10 Å across, a low mode with * can be off by half or more, as one was in our test of HfVGe.", "The values leave out spin–orbit coupling.", "The remaining notes are on the crystal's structure and ground state.", "The gap in r²SCAN is typically 20 to 30% too narrow, by our tests."], "structure": {"cell": {"a": 4.817, "c": 9.561}, "sites": [["In", "4e", 0, 0, 0.3355], ["W", "2a", 0, 0, 0], ["O", "4f", 0.2829, 0.2829, 0], ["O", "8j", 0.3117, 0.3117, 0.3504]], "relaxed_in": "r²SCAN", "starting_structure": "a calculated one from the Alexandria database"}, "values": {"has_imaginary_modes": false, "highest_frequency_cm-1": 847, "optical_frequencies_at_gamma_cm-1": [65, 65, 94, 94, 115, 119, 158, 158, 162, 162, 169, 193, 222, 222, 224, 235, 236, 240, 243, 243, 269, 269, 281, 281, 294, 300, 366, 366, 393, 398, 398, 409, 432, 471, 471, 472, 492, 527, 531, 531, 544, 544, 582, 612, 613, 613, 623, 634, 729, 838, 844], "frequencies_at_zone_boundary_cm-1": {"Z": [45, 45, 48, 48, 94, 94, 119, 119, 137, 137, 149, 149, 167, 167, 167, 167, 224, 224, 255, 255, 256, 256, 266, 266, 272, 272, 274, 274, 368, 368, 394, 394, 402, 402, 457, 457, 470, 470, 502, 502, 533, 533, 544, 544, 575, 575, 613, 613, 617, 617, 735, 735, 841, 841], "M": [54, 54, 67, 67, 76, 76, 91, 91, 153, 153, 168, 168, 198, 198, 220, 220, 227, 227, 228, 228, 240, 240, 244, 244, 288, 288, 343, 343, 346, 346, 367, 367, 382, 382, 399, 399, 442, 442, 493, 493, 497, 497, 513, 513, 563, 563, 612, 612, 673, 673, 738, 738, 831, 831], "A": [60, 60, 63, 63, 75, 75, 142, 142, 157, 157, 158, 158, 177, 177, 190, 190, 227, 227, 233, 233, 240, 240, 252, 252, 306, 306, 322, 322, 343, 343, 392, 392, 396, 396, 402, 402, 428, 428, 490, 490, 492, 492, 513, 513, 564, 564, 613, 613, 673, 673, 738, 738, 831, 831], "X": [80, 80, 103, 103, 119, 119, 125, 125, 127, 127, 145, 145, 174, 174, 197, 197, 228, 228, 236, 236, 245, 245, 266, 266, 269, 269, 312, 312, 341, 341, 374, 374, 396, 396, 405, 405, 439, 439, 478, 478, 483, 483, 543, 543, 617, 617, 634, 634, 665, 665, 736, 736, 838, 838], "R": [81, 81, 101, 101, 119, 119, 125, 125, 135, 135, 150, 150, 181, 181, 192, 192, 208, 208, 241, 241, 246, 246, 259, 259, 271, 271, 311, 311, 352, 352, 354, 354, 386, 386, 397, 397, 442, 442, 477, 477, 506, 506, 537, 537, 617, 617, 644, 644, 654, 654, 736, 736, 837, 837]}, "dispersion_cm-1": {"(ζ, 0, 0)": {"ζ = 0": [0, 0, 0, 65, 66, 94, 94, 115, 119, 158, 162, 162, 169, 183, 193, 222, 222, 224, 235, 236, 240, 243, 269, 269, 281, 281, 294, 300, 348, 366, 366, 393, 398, 399, 409, 432, 471, 471, 472, 492, 527, 531, 542, 544, 582, 612, 613, 613, 623, 634, 729, 762, 838, 844], "ζ = 1/4*": [50, 77, 82, 82, 89, 98, 100, 112, 141, 144, 149, 162, 162, 181, 201, 213, 216, 227, 233, 239, 242, 260, 262, 264, 276, 284, 296, 317, 335, 360, 368, 376, 386, 407, 410, 423, 450, 455, 475, 483, 490, 508, 525, 562, 601, 614, 624, 626, 639, 676, 709, 760, 838, 841], "ζ = 1/2": [80, 80, 103, 103, 119, 119, 125, 125, 127, 127, 145, 145, 174, 174, 197, 197, 228, 228, 236, 236, 245, 245, 266, 266, 269, 269, 312, 312, 341, 341, 374, 374, 396, 396, 405, 405, 439, 439, 478, 478, 483, 483, 543, 543, 617, 617, 634, 634, 665, 665, 736, 736, 838, 838]}, "(ζ, ζ, 0)": {"ζ = 0": [0, 0, 0, 65, 66, 94, 94, 115, 119, 158, 162, 162, 169, 183, 193, 222, 222, 224, 235, 236, 240, 243, 269, 269, 281, 281, 294, 300, 348, 366, 366, 393, 398, 399, 409, 432, 471, 471, 472, 492, 527, 531, 542, 544, 582, 612, 613, 613, 623, 634, 729, 762, 838, 844], "ζ = 1/4*": [50, 64, 72, 82, 100, 110, 112, 120, 125, 153, 161, 166, 167, 173, 194, 219, 227, 229, 230, 233, 243, 258, 263, 268, 274, 282, 302, 328, 340, 354, 361, 367, 388, 399, 416, 422, 429, 440, 479, 483, 490, 528, 529, 554, 570, 582, 611, 629, 653, 696, 706, 764, 830, 845], "ζ = 1/2": [54, 54, 67, 67, 76, 76, 91, 91, 153, 153, 168, 168, 198, 198, 220, 220, 227, 227, 228, 228, 240, 240, 244, 244, 288, 288, 343, 343, 346, 346, 367, 367, 382, 382, 399, 399, 442, 442, 493, 493, 497, 497, 513, 513, 563, 563, 612, 612, 673, 673, 738, 738, 831, 831]}, "(0, 0, ζ)": {"ζ = 0": [0, 0, 0, 65, 65, 94, 94, 115, 119, 158, 158, 162, 162, 169, 193, 222, 222, 224, 235, 236, 241, 243, 243, 269, 269, 281, 281, 300, 366, 366, 393, 398, 398, 409, 432, 471, 471, 471, 492, 527, 531, 531, 544, 544, 559, 582, 612, 613, 613, 623, 729, 740, 838, 844], "ζ = 1/4*": [26, 26, 60, 60, 62, 94, 94, 121, 133, 153, 153, 157, 165, 165, 169, 202, 223, 223, 246, 248, 248, 249, 252, 269, 269, 278, 278, 292, 367, 367, 396, 396, 396, 407, 440, 468, 471, 471, 494, 517, 532, 532, 544, 544, 566, 580, 613, 613, 614, 621, 731, 738, 839, 843], "ζ = 1/2": [45, 45, 48, 48, 94, 94, 119, 119, 137, 137, 149, 149, 167, 167, 167, 167, 224, 224, 255, 255, 256, 256, 266, 266, 272, 272, 274, 274, 368, 368, 394, 394, 402, 402, 457, 457, 470, 470, 502, 502, 533, 533, 544, 544, 575, 575, 613, 613, 617, 617, 735, 735, 841, 841]}}, "density_of_states": {"bin_width_cm-1": 50, "percent_of_modes": [0, 9, 9, 10, 11, 10, 4, 9, 7, 6, 5, 3, 6, 3, 3, 1, 4]}, "mean_frequency_cm-1": 353, "mean_frequency_by_element_cm-1": {"In": 171, "W": 185, "O": 442}, "debye_temperature_of_the_mean_frequency_K": 678, "widest_gap_cm-1": 60, "branch_groups": [{"branches": 52, "range_cm-1": [0, 767], "kinetic_energy_percent": {"O": 65, "In": 23, "W": 12}}, {"branches": 2, "range_cm-1": [827, 847], "kinetic_energy_percent": {"O": 99}}], "zero_point_energy_meV_per_atom": 65.7, "vibrational_free_energy_meV_per_atom": {"50 K": 65, "100 K": 64, "200 K": 54, "298 K": 37, "600 K": -51, "1000 K": -224}, "vibrational_entropy_J_per_K_mol_atoms": {"50 K": 1.4, "100 K": 5.1, "200 K": 13.2, "298 K": 20.2, "600 K": 35.1, "1000 K": 47.3}, "isochoric_heat_capacity_J_per_K_mol_atoms": {"50 K": 3.1, "100 K": 8.2, "200 K": 15.3, "298 K": 19.2, "600 K": 23.1, "1000 K": 24.2}, "isochoric_specific_heat_at_298_K_J_per_g_K": 0.338, "mean_on_site_force_constant_N_per_m": {"In": 258, "W": 545, "O": 218}, "rms_displacement_along_one_axis_at_298_K_Å": {"In": 0.068, "W": 0.058, "O": 0.08}, "rms_displacement_along_one_axis_at_0_K_Å": {"In": 0.033, "W": 0.027, "O": 0.055}, "rms_displacement_by_axis_at_298_K_Å": {"In": {"c": 0.058, "perpendicular to c": 0.073}, "W": {"c": 0.053, "perpendicular to c": 0.06}, "O": {"c": 0.073, "perpendicular to c": 0.083}}}, "ground_state": {"method": "r²SCAN", "program": "dft", "energy_above_hull_meV_per_atom": 23, "magnetic_order": "none"}, "notes_on_the_results": {"notes": ["The optical frequencies at Γ are without the shift of the longitudinal modes, which takes none above the highest.", "The zone's boundary is listed only where a wave doubles the cell. The softest mode there has 46% of its kinetic energy on W, 41% on In and 12% on O, and moves the atoms mostly perpendicular to c. W moves furthest.", "The remaining notes are on the crystal's structure and ground state.", "The crystal lies 23 meV per atom above another structure of this formula, one built by analogy with a form of Fe₂WO₆, in space group Pbcn."]}, "run_times": {"this_property": ["r²SCAN single point (18 atoms, 128 k-points): 20 s on 4 vCPUs (AMD EPYC).", "r²SCAN single point, 41 runs: from 13 s (18 atoms, 128 k-points) to 40 s (36 atoms, 64 k-points) on 16 vCPUs (AMD EPYC), summing to 19 min.", "r²SCAN DFPT permittivity and Born charges with their ground state (18 atoms, 64 k-points, further k-points of its own for the field's response): 24 s on 16 vCPUs (AMD EPYC).", "phonopy, phonon spectrum and thermal properties from given force constants (18 atoms): 4 s on 4 vCPUs (AMD EPYC).", "phonopy, phonon density of states from given force constants (18 atoms): 3 s on 4 vCPUs (AMD EPYC).", "phonopy, phonon dispersion from given force constants (18 atoms): 2 s on 4 vCPUs (AMD EPYC).", "Together these used 5.1 vCPU-hours."]}}